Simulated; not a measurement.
{"formula": "C9H7N3OS", "space_group": "P-1", "property": "effective masses", "method": {"name": "r²SCAN+rVV10 without spin–orbit coupling or phonons, as the bare bands' conductivity masses, averaged over each edge's carriers at 300 K", "program": "The DFT code and BoltzTraP2 26.3.1"}, "notes": ["A carrier's mass is the harmonic mean over directions.", "The distance to the next band is the least at one k-point, among the states within 0.1 eV of the edge.", "Coordinates of k are in the reciprocal axes of the conventional cell.", "The remaining notes are on the crystal's structure and ground state.", "In a crystal of molecules, the gap in r²SCAN+rVV10 was typically 35 to 45% narrower than by G₀W₀ in our tests."], "structure": {"cell": {"a": 6.599, "b": 7.873, "c": 9.298, "alpha": 70.05, "beta": 78.97, "gamma": 72.08}, "sites": [["C", "2i", 0.0086, 0.3848, 0.3276], ["C", "2i", 0.1443, 0.109, 0.8192], ["C", "2i", 0.2738, 0.0934, 0.6851], ["C", "2i", 0.2962, 0.3048, 0.1341], ["C", "2i", 0.3536, 0.3649, 0.2533], ["C", "2i", 0.3835, 0.2119, 0.8969], ["C", "2i", 0.4336, 0.2719, 0.0134], ["C", "2i", 0.4675, 0.1399, 0.658], ["C", "2i", 0.4756, 0.8011, 0.2348], ["H", "2i", -0.0057, 0.0695, 0.8463], ["H", "2i", 0.1871, 0.5217, 0.5038], ["H", "2i", 0.2229, 0.0452, 0.6054], ["H", "2i", 0.3071, 0.5939, 0.6233], ["H", "2i", 0.3266, 0.7624, 0.2522], ["H", "2i", 0.4282, 0.8683, 0.4462], ["H", "2i", 0.4085, 0.7079, 0.9949], ["O", "2i", 0.4624, 0.6322, 0.7409], ["N", "2i", 0.184, 0.4143, 0.3536], ["N", "2i", 0.1746, 0.5838, 0.588], ["N", "2i", 0.1958, 0.1675, 0.9222], ["S", "2i", 0.0312, 0.2936, 0.1731]], "relaxed_in": "r²SCAN+rVV10", "starting_structure": "a measured one from the Crystallography Open Database"}, "values": {"electron_mass_mₑ": 8.0, "electron_masses_by_direction_mₑ": {"at 2° from b": 3.9, "at 25° from [10−1]": 11, "at 15° from [1−11]": 32}, "electron_density_of_states_mass_mₑ": 8.4, "effective_density_of_conduction_states_at_300_K_per_cm3": 6.1e+20, "conduction_bottom_at": "zone-boundary point k = (0, 0, 0.5)", "distance_to_the_next_conduction_band_eV": 0.12, "hole_mass_mₑ": 7.6, "hole_masses_by_direction_mₑ": {"at 23° from [101]": 6.0, "at 11° from [1−1−1]": 7.0, "at 26° from the normal to the ac plane": 12}, "hole_density_of_states_mass_mₑ": 7.0, "effective_density_of_valence_states_at_300_K_per_cm3": 4.7e+20, "valence_top_at": "near k = (0.42, 0.31, −0.07)", "distance_to_the_next_valence_band_eV": 0.04}, "ground_state": {"method": "r²SCAN+rVV10", "program": "dft", "energy_above_hull_meV_per_atom": 208, "magnetic_order": "none"}, "notes_on_the_results": {"notes": ["The remaining notes are on the crystal's structure and ground state.", "Its volume ends 7% smaller than in the measured structure from which it began. The calculation leaves out thermal and zero-point expansion."], "on_the_method": {"known_error": "We have no test on crystals of molecules or on bands as narrow as its electrons' and holes', whose masses depend strongly on the functional, and whose real carriers often hop as small polarons."}}, "run_times": {"this_property": ["r²SCAN+rVV10 single point with band energies, 6 runs (42 atoms, 24 k-points): from 8 s (bands at 1 k-point) to 40 s (bands at 320 k-points) on 16 vCPUs (Intel Xeon), summing to 2.8 min.", "BoltzTraP2, band interpolation and Boltzmann transport (42 atoms, 4 bands, 492 irreducible k-points): 5 s on 4 vCPUs (Intel Xeon).", "Together these used 45 vCPU-minutes."]}}